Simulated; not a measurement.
{"formula": "Zr2InSb3", "space_group": "P-4m2", "property": "Bader charges", "method": {"name": "r²SCAN, with Bader's analysis of the density", "program": "our DFT code", "known_error": "In our tests on over 100 crystals, our DFT code's and VASP's mean charges of an element differed by 0.01 e in the median, and by about 0.3 e at most, in perchlorates, where our DFT code's match a calculation with all the electrons."}, "notes": ["Sites are numbered by element in the order of the structure's list, and are given only where an element's atoms differ by 0.05 e or more.", "A Bader charge is not an oxidation state: in a salt it's usually smaller, and in an alloy it also counts how the atoms share the space.", "Our own script averages the atoms' charges, and gives any maximum of the density on a bond between two like atoms of a non-metal or metalloid to those atoms.", "Electrons between the atoms, as in an electride, count as an atom's unless the density has a maximum there.", "The values leave out spin–orbit coupling."], "structure": {"cell": {"a": 4.042, "c": 8.817}, "sites": [["Zr", "2g", 0, 0.5, 0.2691], ["In", "1a", 0, 0, 0], ["Sb", "1b", 0.5, 0.5, 0], ["Sb", "2g", 0, 0.5, 0.6188]], "relaxed_in": "r²SCAN", "starting_structure": "a calculated one from the Alexandria database"}, "values": {"mean_charges_e": {"Zr": 1.43, "In": -0.15, "Sb": -0.9}, "charges_of_unlike_sites_e": {"Sb1": -0.8, "Sb2": -0.95}, "mean_basin_volumes_Å3": {"Zr": 16.1, "In": 22.1, "Sb": 29.9}}, "ground_state": {"method": "r²SCAN", "program": "our DFT code", "energy_above_hull_meV_per_atom": 43, "magnetic_order": "none"}, "run_times": {"this_property": ["Our DFT code, r²SCAN single point with Bader charges (6 atoms, 576 k-points): 22 s on 4 vCPUs (AMD EPYC)."]}}